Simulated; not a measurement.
{"formula": "LiAsF6", "space_group": "R-3", "property": "dielectric response", "method": {"name": "r²SCAN perturbation theory, at 0 K", "program": "dft", "known_error": "In our tests against measurements, in r²SCAN, electronic permittivities of main-group and closed-shell compounds were typically 4% too high (65 crystals), and static ones under 20 were 4% off (85, mostly measured at room temperature)."}, "notes": ["The indices and the reflectance, at normal incidence, hold well below the gap and above the vibrations, and the polarisability is by Clausius and Mossotti's relation.", "Tensors have x along a and y in the plane of a and b, and a Born tensor is that of the atom at its site's listed position, with a row for each direction of the field.", "The listed frequencies are harmonic, at Γ and transverse, with each degenerate set given once. Stability away from Γ wasn't calculated.", "The remaining notes are on the crystal's structure and ground state.", "The gap of a halide in r²SCAN is typically 25 to 35% too narrow, by our tests."], "structure": {"cell": {"a": 4.943, "c": 13.069}, "sites": [["Li", "3a", 0, 0, 0], ["As", "3b", 0, 0, 0.5], ["F", "18f", 0.0289, 0.4009, 0.2435]], "relaxed_in": "r²SCAN", "starting_structure": "a calculated one from the Materials Project"}, "values": {"static_permittivity": 5.06, "electronic_permittivity": 1.99, "ionic_permittivity": 3.07, "refractive_index": 1.41, "principal_refractive_indices": [1.411, 1.411, 1.412], "birefringence": 0.0, "reflectance_below_the_gap": 0.029, "electronic_polarisability_Å3_per_formula_unit": 5.47, "static_permittivity_tensor": [[4.88, 0, 0], [0, 4.88, 0], [0, 0, 5.41]], "electronic_permittivity_tensor": [[1.99, 0, 0], [0, 1.99, 0], [0, 0, 1.99]], "born_charges_e": [{"site": "Li", "mean": 1.21, "tensor": [[1.19, -0.13, 0], [0.13, 1.19, 0], [0, 0, 1.26]]}, {"site": "As", "mean": 3.95, "tensor": [[3.98, 0.09, 0], [-0.09, 3.98, 0], [0, 0, 3.91]]}, {"site": "F", "mean": -0.86, "tensor": [[-0.86, -0.23, 0.27], [-0.24, -0.86, 0.25], [0.26, 0.25, -0.86]]}], "infrared_active_frequencies_cm-1": [234, 245, 275, 277, 393, 394, 676, 680], "permittivity_that_each_adds": [0.18, 0.39, 1.34, 0.63, 0.0, 0.17, 0.24, 0.12], "other_optical_frequencies_cm-1": [106, 133, 368, 368, 558, 684], "highest_polar_longitudinal_frequency_cm-1": 753}, "measured": ["Measured: highest zone-centre phonon 712 cm⁻¹ (powder, infrared absorption)."], "ground_state": {"method": "r²SCAN", "program": "dft", "energy_above_hull_meV_per_atom": 0, "magnetic_order": "none"}, "notes_on_the_results": {"notes": ["Of the 3.07 that the ions add to the mean permittivity, 1.34 comes from the vibration at 275 cm⁻¹ (kinetic energy 73% Li and 23% F), 0.63 from that at 277 cm⁻¹ (54% F and 42% Li) and 0.39 from that at 245 cm⁻¹ (66% F and 33% Li). The lowest vibration that adds 0.1 or more is at 234 cm⁻¹ (92% F), and adds 0.18. The polar vibrations' mean frequency, weighted by what each adds and taken over inverse squares, is 285 cm⁻¹.", "The lowest optical vibration's kinetic energy is 100% F, and the highest one's 100% F.", "The structure's symmetry forbids piezoelectricity."]}, "run_times": {"this_property": ["r²SCAN DFPT Γ-point phonons, permittivity and Born charges with their ground state (8 atoms, 100 k-points, further k-points of its own for the field's response): 9 s on 16 vCPUs (AMD EPYC)."]}}